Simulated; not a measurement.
{"reaction": "[Ni(H₂O)₆]²⁺ + C₆H₁₅NO₃ ⇌ [Ni(C₆H₁₅NO₃)(H₂O)₂]²⁺ + 4 H₂O", "what": "Binding of C₆H₁₅NO₃, to give Ni(II) with 1 × triethanolamine, at a net charge of +2", "ligand": {"name": "triethanolamine", "as_a_neutral_molecule": "C₆H₁₅NO₃", "SMILES_without_its_movable_protons,_and_with_its_donors_numbered": "[N:1](CC[O-:2])(CC[O-:3])CC[O-:4]"}, "about": "An equilibrium in water at 25 °C and infinite dilution, of the sort that decides what wet etches, cleans and polishes dissolve and keep in solution. A complex here has one central atom, and is given in its lowest form found, with whatever number of bound waters that has. Ions and ligands are crossed to fill series, so many of these species would really precipitate, polymerise or react further, or form too slowly to be seen, and none of that is considered.", "series": ["Binding of C₆H₁₅NO₃, to give M(II) with 1 × triethanolamine, at a net charge of +2", "Binding of L, with a charge of 0, to give Ni(II) with 1 × L, at a net charge of +2", "Binding of C₆H₁₅NO₃, to give Ni(II) with n × triethanolamine, at a net charge of +2"], "method": {"solvent": "There are two models of the water, both inside a continuum. The fuller one gives each solute 12 explicit outer waters, beyond any that are bound to its centre. The other has no outer waters. The continuum has no hydrogen bonds, and hydrates small or highly charged ions too weakly, so without outer waters a reaction that neutralises charge is often too favourable by many powers of ten.", "structures": "The learned potential OrbMol-v2, with a cheap continuum and corrections from DFT, searched the number of bound waters, the donors, the protons' places, the shape and the conformation. The lowest forms were then relaxed in B3LYP-D4 by PySCF, in C-PCM water with SMD's radii, with def2-SVP on H to F, def2-TZVP on heavier atoms (less the main groups' f functions), and diffuse functions on N, chalcogens and halogens. They were ranked by their free energy in ωB97M-V, the main method, less 8 kJ/mol for each bound water, which is our estimate of its gain from outer waters. The lowest was given outer waters, as were any close second and any likely form with one or two more bound waters, which may last only among outer ones. The lowest of those was then taken, by that method and the potential's vibrations, or by DFT's own where those were in doubt. It's used in every method. The model with no outer waters uses the form from which that cluster was begun, which needn't be its own lowest. Except under its clusters, a species is described below as it is with no outer waters.", "outer_waters": "The learned potential searched about 250 arrangements of the outer waters on that form, and B3LYP-D4 relaxed the whole of the likeliest cluster in which the solute keeps its protons and ligands. Its vibrations are from one-sided differences of DFT's forces, less the potential's estimate of their anharmonic error. A solute X has the chemical potential of X(H₂O)₁₂, less that of (H₂O)₁₂ at a twelfth of the liquid's concentration. One minimum so stands for the liquid's many arrangements. Bound waters may come off as it relaxes, which leaves more than 12 outer ones, and those further ones are subtracted at water's own chemical potential. The solute's conformation isn't searched again among the waters, so it may keep an inner hydrogen bond that they would really open. A free ligand, or an ion with only water's ligands, usually has the mean of two or three independent searches. Any CCSD(T) value with outer waters is ωB97M-V's, plus what CCSD(T) changes in the reaction without them, in which each proton is for this counted as H₃O⁺ less H₂O. There is none if a species has another form among the waters.", "free_energies": "All methods share the terms for nuclear motion: a rigid rotor with B3LYP-D4's unscaled harmonic vibrations, from differences of its forces, with Grimme's free-rotor entropy for modes under about 100 cm⁻¹. Small imaginary wavenumbers, which waters' nearly free turns often give, count as real. The terms include the spin's multiplicity and the symmetry number, which for a complex and its clusters is that of its donors on the nearest ideal polyhedron, halved if it's chiral and its ligand isn't. A linear complex has the whole molecule's, if that is larger. Other forms, conformers and orbital degeneracy aren't counted. Solutes are at 1 mol/L, and water is the pure liquid.", "energies": "Final energies are single points by PySCF, in the def2-TZVPD basis with density fitting, in SMD's continuum of water at 25 °C, with SMD18's radii for Br and I and at least 2 Å for each metal. Elements past Kr have def2's scalar-relativistic core potentials, and there is no other relativity, no spin–orbit coupling and no counterpoise correction. The second continuum is C-PCM, with 1.2 times the van der Waals radii (1.32 Å for H, and at least 2.4 Å for metals) and no surface tensions. The values in a vacuum are on the same structures. There most ions with two or more negative charges don't bind their last electrons, which only the basis holds in. Open shells are unrestricted. Several fillings of the centre's open shell were tried where its levels lie close. ", "water": "With outer waters, a water molecule's chemical potential is the step from (H₂O)₁₂ to (H₂O)₁₃, by the means of about 16 searches of each. Without them, it's that of one molecule in the continuum, at 55.34 mol/L.", "properties": "Charges, spins and Wiberg's bond orders are of ωB97M-V's orbitals in SMD, in intrinsic atomic orbitals that are built on the free atoms' Hartree–Fock orbitals. The frontier levels are that calculation's too, where the lowest empty one is often a diffuse state, and the dipole is about the centre of mass.", "tests": "Of 464 species that were searched again with twice the starts, 13 came out over 14 kJ/mol lower with outer waters, which is 2.5 powers of ten in a constant, and 13 as much higher. The largest fall was 25 kJ/mol. Of 925 searches of outer waters on ions that had several, 1 ended over 25 kJ/mol above their middle one, or the lower of two. Such a stray is left out, but wouldn't be noticed in a complex with a ligand, which nearly always has only one. In 189 reactions with no outer waters, ωB97M-V/def2-QZVPPD was 2.9 kJ/mol from the main method on average (4.2% of their free energies' mean size). In 189 reactions with no outer waters, ωB97M-V by Psi4 was 0.9 kJ/mol from the main method on average (1.3% of their free energies' mean size).", "runs": "The runs below include those on rival forms, whose warnings needn't apply to the forms that are used."}, "results": [{"model": "with 12 outer waters", "equation": "[Ni(H₂O)₆]²⁺ + C₆H₁₅NO₃ ⇌ [Ni(C₆H₁₅NO₃)(H₂O)₂]²⁺ + 4 H₂O", "known_error": "Against 553 binding constants that were measured, or follow from measured constants, ωB97M-V's values with 12 outer waters were 2.5 powers of ten off on average (50% of their mean size), with a mean error of +1.8. The other methods' average misses were: PBE0-D3(BJ) 3.3, r²SCAN-D4 2.9, CCSD(T) 2.5 (on 131). Between like-charged cases that differ only in the ion or the ligand, the 2741 changes were off by 67% of their measured mean size, and 92% of the 1754 of a power of ten or more had the right sign. Within one oxidation state, the 2708 changes were off by 67% of their measured mean size, and 92% of the 1736 of a power of ten or more had the right sign. The check of ωB97M-V, whose marks were 2 powers of ten, 50% and 85%, was missed. For the 80 with a ligand that we class, like this one, as binding by three or more donors, the mean error was +6.2, with a standard deviation of 4.0. For the 78 with this case's charges, the mean error was +2.4, with a standard deviation of 1.8. For the 43 with this ion, the mean error was +3.4, with a standard deviation of 2.5. For the 4 with this ligand, the mean error was +5.7.", "scatter": "Independent searches of one solute's outer waters scatter by about 6 kJ/mol, which here is a standard deviation of about 1.3 in the value.", "log₁₀ K of binding": {"ωB97M-V": 9.7, "PBE0-D3(BJ)": 11.0, "r²SCAN-D4": 10.2}, "agreement": "The 3 methods agree in sign, and span 1.3, or 13% of ωB97M-V's value. They share the structures and the model of the water, whose errors aren't in that spread."}, {"model": "with no outer waters", "equation": "[Ni(H₂O)₆]²⁺ + C₆H₁₅NO₃ ⇌ [Ni(C₆H₁₅NO₃)(H₂O)₂]²⁺ + 4 H₂O", "known_error": "Against 553 binding constants that were measured, or follow from measured constants, ωB97M-V's values with no outer waters were 9.3 powers of ten off on average (185% of their mean size), with a mean error of +9.3. The other methods' average misses were: PBE0-D3(BJ) 10.0, r²SCAN-D4 10.1, LC-ωPBE-D3(BJ) 10.4, CCSD(T) 9.1 (on 188). Between like-charged cases that differ only in the ion or the ligand, the 2741 changes were off by 121% of their measured mean size, and 93% of the 1754 of a power of ten or more had the right sign. Within one oxidation state, the 2708 changes were off by 120% of their measured mean size, and 93% of the 1736 of a power of ten or more had the right sign. The check of ωB97M-V, whose marks were 2 powers of ten, 50% and 85%, was missed. For the 80 with a ligand that we class, like this one, as binding by three or more donors, the mean error was +16.8, with a standard deviation of 9.9. For the 78 with this case's charges, the mean error was +4.3, with a standard deviation of 3.5. For the 43 with this ion, the mean error was +9.3, with a standard deviation of 5.4. For the 4 with this ligand, the mean error was +8.6.", "log₁₀ K of binding": {"ωB97M-V": 11.8, "PBE0-D3(BJ)": 11.4, "r²SCAN-D4": 10.8, "LC-ωPBE-D3(BJ)": 14.4}, "agreement": "The 4 methods agree in sign, and span 3.6, or 31% of ωB97M-V's value. They share the structures and the model of the water, whose errors aren't in that spread.", "in_another_continuum": {"ωB97M-V in C-PCM": 12.0}}], "free_energy's_parts_kJ_per_mol": {"ωB97M-V energy in a vacuum": -63.7, "ωB97M-V SMD solvation": 56.6, "B3LYP-D4 nuclear motion, with spin and symmetry": -60.1, "total with no outer waters": -67.1, "ωB97M-V change to the model with outer waters": 12.0, "total with 12 outer waters": -55.1}, "species": [{"species": "[Ni(H₂O)₆]²⁺", "spin": "triplet", "spins_tried": ["triplet"], "ωB97M-V_⟨S²⟩": 2.003, "coordination_number": 6, "shape": "octahedral", "bonds_to_the_centre": [{"donor": "H₂O", "B3LYP-D4_lengths_Å": [2.083, 2.084, 2.085, 2.086, 2.086, 2.088], "ωB97M-V_bond_orders": [0.17, 0.17, 0.17, 0.17, 0.17, 0.16]}], "ωB97M-V_charges_e": {"Ni": 1.42, "H₂O, on average": 0.1}, "ωB97M-V_spin_on_the_centre": 1.78, "most_positive_proton": {"on": "O", "ωB97M-V_charge_e": 0.436, "B3LYP-D4_bond_length_Å": 0.972}, "ωB97M-V_levels_eV": {"highest filled": -11.33, "lowest empty": 0.349}, "ωB97M-V_dipole_D": 3.65, "ωB97M-V_SMD_solvation_energy_kJ_per_mol": -916.6, "B3LYP-D4_zero_point_energy_kJ_per_mol": 390.5, "B3LYP-D4_symmetric_stretch_of_the_bonds_to_the_centre_cm⁻¹": 361, "symmetry_number": 24, "searched": {"relaxations by the learned potential": 264, "constitutions ranked by DFT": 7, "forms that DFT began to relax": 5}, "its_clusters_with_outer_waters": [{"hydrogen_bonds_given_to_the_outer_waters": 12, "hydrogen_bonds_taken_from_them": 6, "ωB97M-V_charge_on_them_e": 0.51, "B3LYP-D4_bonds_to_the_centre_Å": {"H₂O": [2.1, 2.103, 2.104, 2.112, 2.113, 2.114]}, "ωB97M-V_chemical_potential_less_that_with_no_outer_waters_kJ_per_mol": -19.2}, {"hydrogen_bonds_given_to_the_outer_waters": 12, "hydrogen_bonds_taken_from_them": 5, "ωB97M-V_charge_on_them_e": 0.55, "B3LYP-D4_bonds_to_the_centre_Å": {"H₂O": [2.098, 2.099, 2.101, 2.102, 2.119, 2.124]}, "ωB97M-V_chemical_potential_less_that_with_no_outer_waters_kJ_per_mol": -19.9}, {"hydrogen_bonds_given_to_the_outer_waters": 12, "hydrogen_bonds_taken_from_them": 5, "ωB97M-V_charge_on_them_e": 0.56, "B3LYP-D4_bonds_to_the_centre_Å": {"H₂O": [2.079, 2.094, 2.108, 2.108, 2.121, 2.14]}, "ωB97M-V_chemical_potential_less_that_with_no_outer_waters_kJ_per_mol": -19.3}]}, {"species": "C₆H₁₅NO₃", "spin": "singlet", "the_ligands'_movable_protons_are_on": {"alcohol O": 3}, "most_positive_proton": {"on": "O", "ωB97M-V_charge_e": 0.411, "B3LYP-D4_bond_length_Å": 0.968}, "ωB97M-V_most_negative_donor's_charge_e": -0.67, "ωB97M-V_levels_eV": {"highest filled": -8.46, "lowest empty": 1.077}, "ωB97M-V_dipole_D": 6.07, "ωB97M-V_SMD_solvation_energy_kJ_per_mol": -57.6, "B3LYP-D4_zero_point_energy_kJ_per_mol": 579.6, "symmetry_number": 1, "searched": {"relaxations by the learned potential": 220, "constitutions ranked by DFT": 2, "forms that DFT began to relax": 4}, "its_clusters_with_outer_waters": [{"hydrogen_bonds_given_to_the_outer_waters": 1, "hydrogen_bonds_taken_from_them": 5, "ωB97M-V_charge_on_them_e": -0.24, "ωB97M-V_chemical_potential_less_that_with_no_outer_waters_kJ_per_mol": 10.8}, {"hydrogen_bonds_given_to_the_outer_waters": 1, "hydrogen_bonds_taken_from_them": 5, "ωB97M-V_charge_on_them_e": -0.21, "ωB97M-V_chemical_potential_less_that_with_no_outer_waters_kJ_per_mol": 9.1}, {"hydrogen_bonds_given_to_the_outer_waters": 1, "hydrogen_bonds_taken_from_them": 5, "ωB97M-V_charge_on_them_e": -0.22, "ωB97M-V_chemical_potential_less_that_with_no_outer_waters_kJ_per_mol": 4.8}]}, {"species": "[Ni(C₆H₁₅NO₃)(H₂O)₂]²⁺", "spin": "triplet", "spins_tried": ["triplet"], "ωB97M-V_⟨S²⟩": 2.003, "coordination_number": 6, "shape": "octahedral", "opposite_each_other": ["H₂O and alcohol OH of C₆H₁₅NO₃", "H₂O and amine N of C₆H₁₅NO₃", "alcohol OH of C₆H₁₅NO₃ and alcohol OH of C₆H₁₅NO₃"], "bonds_to_the_centre": [{"donor": "amine N of C₆H₁₅NO₃", "B3LYP-D4_lengths_Å": [2.089], "ωB97M-V_bond_orders": [0.23]}, {"donor": "alcohol OH of C₆H₁₅NO₃", "B3LYP-D4_lengths_Å": [2.091, 2.093, 2.103], "ωB97M-V_bond_orders": [0.17, 0.16, 0.15]}, {"donor": "H₂O", "B3LYP-D4_lengths_Å": [2.074, 2.102], "ωB97M-V_bond_orders": [0.17, 0.15]}], "ωB97M-V_charges_e": {"Ni": 1.36, "C₆H₁₅NO₃": 0.45, "H₂O, on average": 0.1}, "ωB97M-V_spin_on_the_centre": 1.75, "the_ligands'_movable_protons_are_on": {"alcohol O, bound to the centre": 3}, "most_positive_proton": {"on": "O", "ωB97M-V_charge_e": 0.437, "B3LYP-D4_bond_length_Å": 0.971}, "ωB97M-V_levels_eV": {"highest filled": -9.764, "lowest empty": 0.533}, "ωB97M-V_dipole_D": 3.85, "ωB97M-V_SMD_solvation_energy_kJ_per_mol": -794.4, "B3LYP-D4_zero_point_energy_kJ_per_mol": 724.6, "symmetry_number": 1, "searched": {"relaxations by the learned potential": 264, "constitutions ranked by DFT": 23, "forms that DFT began to relax": 9}, "other_forms": [{"form": "[Ni(C₆H₁₅NO₃)(H₂O)₃]²⁺", "spin": "triplet", "shape": "octahedral", "donors": {"amine N of C₆H₁₅NO₃": 1, "alcohol OH of C₆H₁₅NO₃": 2, "H₂O": 3}, "the_ligands'_movable_protons_are_on": {"alcohol O, bound to the centre": 2, "alcohol O": 1}, "free_energy_above_it_with_no_outer_waters_kJ_per_mol": {"ωB97M-V": 9.7, "PBE0-D3(BJ)": 6.4, "r²SCAN-D4": 4.7, "LC-ωPBE-D3(BJ)": 13.7}}, {"form": "[Ni(C₆H₁₅NO₃)(H₂O)₄]²⁺", "spin": "triplet", "shape": "octahedral", "donors": {"amine N of C₆H₁₅NO₃": 1, "alcohol OH of C₆H₁₅NO₃": 1, "H₂O": 4}, "the_ligands'_movable_protons_are_on": {"alcohol O": 2, "alcohol O, bound to the centre": 1}, "free_energy_above_it_with_no_outer_waters_kJ_per_mol": {"ωB97M-V": 36.9, "PBE0-D3(BJ)": 34.1, "r²SCAN-D4": 32.3, "LC-ωPBE-D3(BJ)": 44.2}}], "B3LYP-D4_harmonic_wavenumbers_cm⁻¹": "81 94 103 111 136 140 156 159 169 184 219 236 246 273 286 291 303 332 346 356 373 381 408 431 445 450 485 557 574 587 590 610 621 760 865 868 894 922 928 1020 1026 1042 1052 1059 1072 1073 1123 1159 1187 1224 1237 1257 1274 1285 1296 1333 1361 1369 1381 1398 1408 1428 1438 1446 1459 1469 1470 1484 1491 1575 1581 3049 3052 3064 3070 3074 3097 3123 3126 3136 3140 3142 3169 3748 3750 3751 3776 3780 3822 3829", "B3LYP-D4_atoms_Å": "Ni 0.000 0.000 0.000; N 1.562 -0.474 -1.305; C 1.600 -1.953 -1.500; C 0.910 -2.710 -0.369; O -0.331 -2.064 -0.017; C 2.776 0.062 -0.647; C 2.844 -0.356 0.814; O 1.554 -0.093 1.414; C 1.228 0.243 -2.561; C -0.231 0.035 -2.934; O -1.035 0.372 -1.781; H 1.089 -2.189 -2.441; H 2.643 -2.296 -1.598; H 0.715 -3.748 -0.673; H 1.506 -2.727 0.550; H 2.731 1.156 -0.716; H 3.689 -0.278 -1.165; H 3.617 0.232 1.331; H 3.085 -1.422 0.926; H 1.418 1.311 -2.394; H 1.870 -0.091 -3.394; H -0.496 0.694 -3.774; H -0.437 -1.006 -3.223; O 0.329 2.076 0.036; O -1.628 0.238 1.263; H 0.550 2.426 0.914; H -1.778 -0.497 1.880; H -1.019 -2.291 -0.666; H 1.446 -0.613 2.226; H -1.613 1.039 1.812; H -1.935 0.023 -1.882; H -0.431 2.597 -0.270", "forms_compared_with_outer_waters": {"about": "Each is from its own search, and as DFT left it. Their free energies are by ωB97M-V and the learned potential's vibrations, and are unsure by about 10 kJ/mol. ", "forms": [{"form": "[Ni(C₆H₁₅NO₃)(H₂O)₂]²⁺", "spin": "triplet", "shape": "octahedral", "donors": {"amine N of C₆H₁₅NO₃": 1, "alcohol OH of C₆H₁₅NO₃": 3, "H₂O": 2}, "the_ligands'_movable_protons_are_on": {"alcohol O, bound to the centre": 3}, "free_energy_kJ_per_mol": 0}, {"form": "[Ni(C₆H₁₅NO₃)(H₂O)₃]²⁺", "spin": "triplet", "shape": "octahedral", "donors": {"amine N of C₆H₁₅NO₃": 1, "alcohol OH of C₆H₁₅NO₃": 2, "H₂O": 3}, "the_ligands'_movable_protons_are_on": {"alcohol O, bound to the centre": 2, "alcohol O": 1}, "free_energy_kJ_per_mol": 11}, {"form": "[Ni(C₆H₁₅NO₃)(H₂O)₄]²⁺", "spin": "triplet", "shape": "octahedral", "donors": {"amine N of C₆H₁₅NO₃": 1, "alcohol OH of C₆H₁₅NO₃": 1, "H₂O": 4}, "the_ligands'_movable_protons_are_on": {"alcohol O": 2, "alcohol O, bound to the centre": 1}, "free_energy_kJ_per_mol": 43}]}, "its_clusters_with_outer_waters": [{"hydrogen_bonds_given_to_the_outer_waters": 7, "hydrogen_bonds_taken_from_them": 2, "ωB97M-V_charge_on_them_e": 0.47, "B3LYP-D4_bonds_to_the_centre_Å": {"alcohol OH of C₆H₁₅NO₃": [2.081, 2.097, 2.146], "amine N of C₆H₁₅NO₃": [2.099], "H₂O": [2.079, 2.102]}, "ωB97M-V_chemical_potential_less_that_with_no_outer_waters_kJ_per_mol": -35.3}], "the_first_cluster's_B3LYP-D4_atoms_Å": "Ni 0.000 0.000 0.000; N 1.539 -0.784 -1.193; C 1.369 -2.260 -1.287; C 0.545 -2.828 -0.132; O -0.586 -1.992 0.137; C 2.784 -0.376 -0.508; C 2.740 -0.706 0.978; O 1.479 -0.274 1.530; C 1.370 -0.124 -2.509; C -0.091 -0.137 -2.935; O -0.885 0.389 -1.861; H 0.850 -2.483 -2.226; H 2.353 -2.754 -1.329; H 0.205 -3.842 -0.388; H 1.124 -2.892 0.795; H 2.890 0.708 -0.639; H 3.665 -0.863 -0.961; H 3.564 -0.186 1.490; H 2.855 -1.784 1.157; H 1.713 0.913 -2.408; H 1.985 -0.614 -3.283; H -0.213 0.487 -3.834; H -0.432 -1.155 -3.176; O 0.648 1.993 -0.163; O -1.573 0.532 1.251; H 0.998 2.313 0.694; H -1.658 -0.044 2.058; H -1.343 -2.239 -0.476; H 1.192 -0.914 2.246; H -1.502 1.449 1.618; H -1.846 0.189 -2.027; H -0.132 2.570 -0.355; O 0.609 -1.971 3.357; H -0.269 -1.551 3.560; H 1.102 -1.977 4.191; O -1.594 3.569 -0.377; H -2.327 3.021 -0.698; H -1.650 3.516 0.601; O -2.602 -2.745 -1.382; H -3.306 -2.827 -0.696; H -2.882 -1.960 -1.897; O -3.436 -0.219 -2.260; H -3.848 0.008 -1.384; H -3.945 0.241 -2.944; O -4.455 -2.533 0.656; H -5.378 -2.812 0.554; H -4.458 -1.544 0.583; O 1.400 2.299 2.497; H 1.542 1.337 2.339; H 2.223 2.647 2.870; O -3.152 -3.192 3.004; H -2.342 -3.714 2.797; H -3.613 -3.035 2.147; O -0.666 -4.417 2.727; H -0.407 -4.720 1.843; H -0.117 -3.618 2.892; O -1.248 3.017 2.330; H -0.297 2.894 2.555; H -1.705 3.213 3.161; O -4.141 0.146 0.296; H -4.740 0.847 0.645; H -3.241 0.346 0.648; O -1.854 -0.928 3.491; H -2.422 -1.744 3.359; H -2.228 -0.447 4.244; O -5.863 2.087 1.217; H -5.917 2.137 2.184; H -5.604 2.981 0.943"}], "run_times": ["a search by a learned potential (OrbMol-v2, with a cheap continuum), with single points by B3LYP-D4 in C-PCM water in PySCF, 2 runs (3 to 19 atoms): 18 to 114 s each on 8 vCPUs (AMD EPYC, Intel Xeon).", "relaxation of the likeliest forms by B3LYP-D4 in C-PCM water, in PySCF, 2 runs (19 to 25 atoms): 254 to 481 s each on 8 vCPUs (AMD EPYC).", "a search by a learned potential (OrbMol-v2, with a cheap continuum), with single points and forces by B3LYP-D4 in C-PCM water in PySCF (19 atoms): 189 s on 8 vCPUs (AMD EPYC).", "relaxation of the likeliest forms by B3LYP-D4 in C-PCM water, in PySCF (3 atoms): 17 s on 4 vCPUs (AMD EPYC).", "vibrations by B3LYP-D4 in C-PCM water, in PySCF (3 atoms): 5 s on 4 vCPUs (AMD EPYC).", "def2-TZVPD single points in PySCF, in four functionals in SMD water, and in ωB97M-V also in C-PCM and a vacuum, 8 runs (3 to 25 atoms): 11 to 712 s each on 4 vCPUs (AMD EPYC, Intel Xeon).", "vibrations by B3LYP-D4 in C-PCM water, in PySCF, 2 runs (19 to 25 atoms): 258 to 530 s each on 16 vCPUs (AMD EPYC).", "a search of outer waters by a learned potential (OrbMol-v2, with a cheap continuum), 9 runs (55 to 74 atoms): 633 to 1,972 s each on 32 vCPUs (AMD EPYC, Intel Xeon).", "relaxation with outer waters by B3LYP-D4 in C-PCM water, in PySCF, 6 runs (55 to 61 atoms): 635 to 1,260 s each on 16 vCPUs (AMD EPYC, Intel Xeon).", "vibrations with outer waters by B3LYP-D4 in C-PCM water, in PySCF, 24 runs (55 to 68 atoms): 1,572 to 5,883 s each on 32 vCPUs (AMD EPYC, Intel Xeon).", "def2-TZVPD single points in PySCF, in three functionals in SMD water, 3 runs (55 atoms): 1,381 to 1,486 s each on 16 vCPUs (AMD EPYC, Intel Xeon).", "a search by a learned potential (OrbMol-v2, with a cheap continuum), with single points by B3LYP-D4 in C-PCM water in PySCF (25 atoms): 174 s on 16 vCPUs (AMD EPYC).", "def2-TZVPD single points in PySCF, in three functionals in SMD water, 5 runs (61 to 71 atoms): 753 to 2,079 s each on 32 vCPUs (AMD EPYC, Intel Xeon).", "a search by a learned potential (OrbMol-v2, with a cheap continuum), with single points and forces by B3LYP-D4 in C-PCM water in PySCF (41 atoms): 2,113 s on 16 vCPUs (AMD EPYC).", "relaxation of the likeliest forms by B3LYP-D4 in C-PCM water, in PySCF (41 atoms): 1,463 s on 16 vCPUs (AMD EPYC).", "def2-TZVPD single points in PySCF, in four functionals in SMD water, and in ωB97M-V also in C-PCM and a vacuum, 4 runs (32 to 38 atoms): 1,108 to 2,143 s each on 8 vCPUs (AMD EPYC, Intel Xeon).", "vibrations by B3LYP-D4 in C-PCM water, in PySCF, 4 runs (32 to 38 atoms): 895 to 1,404 s each on 32 vCPUs (AMD EPYC, Intel Xeon).", "relaxation with outer waters by B3LYP-D4 in C-PCM water, in PySCF, 3 runs (68 to 74 atoms): 1,233 to 2,041 s each on 32 vCPUs (AMD EPYC).", "def2-TZVPD single points in PySCF, in three functionals in SMD water (74 atoms): 1,745 s on 60 vCPUs (Intel Xeon)."]}